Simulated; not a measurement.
{"formula": "Ag4RhF7", "space_group": "F-43m", "property": "relaxed structure and formation energy", "method": {"name": "r²SCAN", "program": "dft", "known_error": "On oxides and halides in our tests, it missed measured formation enthalpies by 0.07 eV per atom and volumes by 1% on average. Its competing phases and elements may have used any of our builds. Put on one zero, their energies agreed within 0.13 meV per atom in nine of ten, but about one magnetic run in fifty ended in another state."}, "notes": ["A learned potential took the relaxation's first steps, and DFT finished it. No distortion of lower symmetry was looked for, except any that an order of spins or orbitals brings, so the crystal may be unstable against one.", "The hull is built from a list of measured and predicted phases of these elements, in the same method. Most of those were relaxed by a learned potential and then loosely by DFT, which in a few left the potential's cell as it was.", "In our tests the cohesive energies of 22 transition metals missed by 0.4 eV per atom on average, and a compound carries its elements' errors in proportion.", "A label such as F1 counts that element's sites, in the structure's order.", "The formation energy is relative to fcc Ag, fcc Rh and F₂ molecules.", "Our list of phases has no other structure of this formula, so none was compared.", "r²SCAN puts Cu's and Ag's filled d levels too high, so such a compound's gap is typically 1 to 2 eV too narrow, and can close."], "structure": {"cell": {"a": 9.595}, "sites": [["Ag", "16e", 0.3894, 0.3894, 0.3894], ["Rh", "4a", 0, 0, 0], ["F", "4c", 0.25, 0.25, 0.25], ["F", "24f", 0.2072, 0, 0]], "relaxed_in": "r²SCAN", "before_relaxation": {"source": "a calculated one, made by putting other elements into a structure from the Materials Project or the Crystallography Open Database and relaxing it with the learned potential PET-OMat", "space_group": "F-43m", "cell": {"a": 9.718}, "sites": [["Ag", "16e", 0.3902, 0.3902, 0.3902], ["Rh", "4a", 0, 0, 0], ["F", "4c", 0.25, 0.25, 0.25], ["F", "24f", 0.2059, 0, 0]]}}, "values": {"formation_energy_eV_per_atom": -1.305, "energy_above_hull_meV_per_atom": 108, "cohesive_energy_eV_per_atom": 3.23, "band_gap_eV": 0.7, "gap_is_direct": true, "least_direct_gap_eV": 0.7, "density_g_per_cm3": 5.02, "volume_Å3_per_atom": 18.4, "magnetic_order": "none", "dimensions_of_bonding": 3, "is_polar": false, "nearest_neighbours_Å": {"Rh–F": 1.99, "Ag–F": 2.3}, "neighbours": {"Ag": "4 F (3 at 2.30 and 1 at 2.32 Å) and 3 Ag at 3.00 Å [AgF₄, with angles of 95 and 119°]", "Rh": "6 F at 1.99 Å [RhF₆ octahedron]", "F1": "4 Ag at 2.32 Å", "F2": "1 Rh at 1.99 Å and 2 Ag at 2.30 Å"}, "lowest_mixture_of_other_formulas": [{"formula": "Ag3RhF6", "space_group": "P2_1/c", "share_of_atoms": 0.833, "formation_energy_eV_per_atom": -1.463, "structure_is_by_analogy": true}, {"formula": "AgF", "space_group": "P6_3/mmc", "share_of_atoms": 0.167, "formation_energy_eV_per_atom": -1.159, "structure_is_from": "our own calculations"}], "energy_above_that_mixture_meV_per_atom": 108}, "notes_on_the_results": {"notes": ["Through its 4 F, Ag shares corners with 6 Ag (Ag–F–Ag 81 to 109°) and 3 Rh. Through its 6 F, Rh shares corners with 12 Ag.", "The AgF in the mixture lies 20 meV per atom below a measured form, which is in space group Fm-3m (COD 9008598).", "No lower state came from starting with parallel or opposed spins.", "The band gap is direct, at X."]}, "run_times": {"relaxation_and_ground_state": ["r²SCAN single point, 4 runs (12 atoms): from 6 s (4×4×4 k-mesh, light settings) to 17 s (4×4×4 k-mesh, spin-polarised) on 4 vCPUs (AMD EPYC), summing to 51 s.", "r²SCAN relaxation (12 atoms, 5×5×5 k-mesh, 5 steps): 12 s on 4 vCPUs (AMD EPYC).", "r²SCAN single point with band energies, 2 runs (12 atoms, 5×5×5 k-mesh): 9 s (bands at 3 k-points) and 14 s (bands at 29 k-points) on 4 vCPUs (AMD EPYC).", "Together these used 5.7 vCPU-minutes."]}}